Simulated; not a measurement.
{"material": "Sb(0001) on Pt-ended PtCoO₂(0001) (delafossite structure)", "family": "metal films on ceramics with which they would react", "design": {"metal": "Sb(0001)", "substrate": "PtCoO2(0001):Pt"}, "interface": "Sb(0001) on Pt-ended PtCoO₂(0001) (delafossite structure)", "metal_structure": "α-arsenic", "model": "A clean film on a clean face, at 0 K. It is strained to a common cell with at least six of its atoms to a layer, and never to a smaller one or a multiple of that, even where the two lattices match, so it usually meets the face at many different sites. The work of adhesion is the work to part them, or twice the metal's surface energy if that is less. The contact angle follows from it by the Young–Dupré equation.", "method": "r²SCAN+rVV10 with PAW at 450 eV, in the DFT code. The learned potential PET-MAD searched for the face's reconstruction and the film's placing, and DFT relaxed the lowest that it found, with the ceramic's lower half held and the film's outer layers rigid. There is no dipole correction. Each material's crystal and surface energy, and an insulator's band edges, were calculated once beforehand, and aren't among this design's timed runs.", "check_against_measurements": {"summary": "This method failed its check. On 45 pairs that would react, changes in the work of adhesion were 1.3 J/m² from those of liquid drops, mostly read at second hand, where 0.45 was allowed and predicting none gives 0.94. Under half of the large changes had the right sign. The drops' works were divided by 0.78, for temperature. A real drop lies on the products of its reaction, while this film lies on the unreacted crystal. The angle was not scored, and the height and any barrier are unchecked.", "properties": {}}, "warnings": ["This face's ending names its highest atoms, or an ionic crystal's highest cation, which needn't make up its whole outer plane."], "caution": "Some of these results are doubtful; see the notes after them.", "work_of_adhesion_J_per_m2": 0.6, "work_to_part_J_per_m2": 3.14, "work_to_part_before_sides_relax_J_per_m2": 3.47, "work_to_part_by_PET_MAD_J_per_m2": 2.33, "given_back_as_sides_relax_J_per_m2": {"film": 0.22, "ceramic": 0.11}, "contact_angle_degrees": 0, "metal_surface_energy_J_per_m2": 0.3, "ceramic_surface_energy_mean_of_both_faces_J_per_m2": 2.87, "first_layer_above_highest_ceramic_atom_angstrom": 2.08, "first_layer_to_nearest_ceramic_atom": {"Sb–Pt": {"least_angstrom": 2.49, "mean_angstrom": 2.53, "film_atoms": 7, "film_atoms_near_the_least": 7, "near_means_within_angstrom": 0.35}, "Sb–O": {"least_angstrom": 4.48, "mean_angstrom": 4.51, "film_atoms": 7, "film_atoms_near_the_least": 7, "near_means_within_angstrom": 0.35}, "Sb–Co": {"least_angstrom": 5.24, "mean_angstrom": 5.39, "film_atoms": 7, "film_atoms_near_the_least": 6, "near_means_within_angstrom": 0.35}}, "in_the_top_angstrom_of_a_cell_of_the_bare_face": "1 Pt", "area_angstrom2": 109.5, "film_principal_strains": [-0.0179, -0.0179], "angle_as_laid_between_film_shortest_in_plane_bond_and_face_shortest_repeat_degrees": 19.1, "k_mesh": [3, 3, 1], "crystals": ["PtCoO₂ is indexed in R-3m, with a = 2.811 Å, c = 17.763 Å, as DFT relaxed it. It started from the Materials Project's entry mp-19210, which PET-MAD relaxed first.", "Sb is indexed in R-3m, with a = 4.328 Å, c = 11.344 Å, as DFT relaxed it. It started from the Crystallography Open Database's entry 9009655, which PET-MAD relaxed first."], "structure_relaxed_by_PET_MAD": {"cell_angstrom": [[11.245, 0.0, 0.0], [5.623, 9.739, 0.0], [0.0, 0.0, 32.346]], "elements": ["Pt", "Pt", "Pt", "Pt", "Pt", "Pt", "Pt", "Pt", "Pt", "Pt", "Pt", "Pt", "Pt", "Pt", "Pt", "Pt", "O", "O", "O", "O", "O", "O", "O", "O", "O", "O", "O", "O", "O", "O", "O", "O", "Co", "Co", "Co", "Co", "Co", "Co", "Co", "Co", "Co", "Co", "Co", "Co", "Co", "Co", "Co", "Co", "O", "O", "O", "O", "O", "O", "O", "O", "O", "O", "O", "O", "O", "O", "O", "O", "Pt", "Pt", "Pt", "Pt", "Pt", "Pt", "Pt", "Pt", "Pt", "Pt", "Pt", "Pt", "Pt", "Pt", "Pt", "Pt", "O", "O", "O", "O", "O", "O", "O", "O", "O", "O", "O", "O", "O", "O", "O", "O", "Co", "Co", "Co", "Co", "Co", "Co", "Co", "Co", "Co", "Co", "Co", "Co", "Co", "Co", "Co", "Co", "O", "O", "O", "O", "O", "O", "O", "O", "O", "O", "O", "O", "O", "O", "O", "O", "Sb", "Sb", "Sb", "Sb", "Sb", "Sb", "Sb", "Sb", "Sb", "Sb", "Sb", "Sb", "Sb", "Sb", "Sb", "Sb", "Sb", "Sb", "Sb", "Sb", "Sb", "Sb", "Sb", "Sb", "Sb", "Sb", "Sb", "Sb", "Sb", "Sb", "Sb", "Sb", "Sb", "Sb", "Sb", "Sb", "Sb", "Sb", "Sb", "Sb", "Sb", "Sb"], "positions_angstrom": [[7.003, 8.926, 15.565], [2.805, 1.64, 15.398], [4.231, 4.044, 15.567], [5.615, 6.47, 15.408], [9.796, 8.845, 15.486], [5.525, 1.601, 15.477], [7.048, 4.069, 15.409], [8.415, 6.514, 15.41], [12.648, 8.931, 15.43], [8.374, 1.71, 15.488], [9.837, 4.087, 15.578], [11.314, 6.425, 15.481], [15.486, 9.028, 15.481], [11.255, 1.625, 15.396], [12.638, 4.049, 15.396], [14.152, 6.506, 15.491], [7.032, 8.925, 13.298], [2.785, 1.616, 13.287], [4.221, 4.067, 13.298], [5.646, 6.504, 13.296], [9.851, 8.94, 13.308], [5.633, 1.618, 13.312], [7.01, 4.077, 13.294], [8.431, 6.473, 13.295], [12.652, 8.931, 13.34], [8.437, 1.614, 13.307], [9.835, 4.062, 13.297], [11.248, 6.509, 13.313], [15.451, 8.927, 13.312], [11.249, 1.656, 13.288], [12.675, 4.043, 13.288], [14.044, 6.501, 13.308], [5.622, 9.741, 12.355], [1.405, 2.438, 12.324], [2.818, 4.875, 12.347], [4.213, 7.31, 12.355], [8.432, 9.735, 12.346], [4.218, 2.438, 12.355], [5.618, 4.876, 12.339], [7.033, 7.31, 12.34], [11.246, 9.744, 12.354], [7.028, 2.434, 12.354], [8.434, 4.867, 12.339], [9.844, 7.31, 12.355], [14.057, 9.741, 12.354], [9.834, 2.444, 12.347], [11.244, 4.874, 12.355], [12.649, 7.308, 12.354], [5.621, 8.122, 11.384], [1.402, 0.807, 11.375], [2.821, 3.25, 11.375], [4.216, 5.693, 11.378], [8.443, 8.116, 11.378], [4.221, 0.814, 11.383], [5.622, 3.247, 11.383], [7.029, 5.685, 11.372], [11.246, 8.122, 11.384], [7.032, 0.814, 11.384], [8.428, 3.245, 11.378], [9.844, 5.685, 11.383], [14.055, 8.118, 11.384], [9.838, 0.813, 11.383], [11.241, 3.258, 11.375], [12.652, 5.688, 11.383], [5.623, 8.116, 9.377], [1.406, 0.812, 9.377], [2.811, 3.246, 9.377], [4.217, 5.681, 9.377], [8.434, 8.116, 9.377], [4.217, 0.812, 9.377], [5.623, 3.246, 9.377], [7.028, 5.681, 9.377], [11.245, 8.116, 9.377], [7.028, 0.812, 9.377], [8.434, 3.246, 9.377], [9.84, 5.681, 9.377], [14.057, 8.116, 9.377], [9.84, 0.812, 9.377], [11.245, 3.246, 9.377], [12.651, 5.681, 9.377], [5.626, 8.112, 7.394], [1.409, 0.808, 7.394], [2.815, 3.243, 7.394], [4.22, 5.678, 7.394], [8.437, 8.112, 7.394], [4.22, 0.808, 7.394], [5.626, 3.243, 7.394], [7.032, 5.678, 7.394], [11.249, 8.112, 7.394], [7.032, 0.808, 7.394], [8.437, 3.243, 7.394], [9.843, 5.678, 7.394], [14.06, 8.112, 7.394], [9.843, 0.808, 7.394], [11.249, 3.243, 7.394], [12.654, 5.678, 7.394], [7.032, 8.923, 6.388], [2.816, 1.619, 6.388], [4.221, 4.054, 6.388], [5.627, 6.489, 6.388], [9.844, 8.923, 6.388], [5.627, 1.619, 6.388], [7.032, 4.054, 6.388], [8.438, 6.489, 6.388], [12.655, 8.923, 6.388], [8.438, 1.619, 6.388], [9.844, 4.054, 6.388], [11.25, 6.489, 6.388], [15.467, 8.923, 6.388], [11.25, 1.619, 6.388], [12.655, 4.054, 6.388], [14.061, 6.489, 6.388], [5.627, 9.735, 5.5], [1.41, 2.431, 5.5], [2.816, 4.865, 5.5], [4.221, 7.3, 5.5], [8.438, 9.735, 5.5], [4.221, 2.431, 5.5], [5.627, 4.865, 5.5], [7.032, 7.3, 5.5], [11.25, 9.735, 5.5], [7.032, 2.431, 5.5], [8.438, 4.865, 5.5], [9.844, 7.3, 5.5], [14.061, 9.735, 5.5], [9.844, 2.431, 5.5], [11.25, 4.865, 5.5], [12.655, 7.3, 5.5], [15.677, 6.08, 17.636], [8.664, 7.748, 17.636], [12.653, 8.939, 17.914], [20.798, 11.906, 17.608], [16.776, 10.137, 17.608], [13.622, 12.993, 17.634], [11.646, 4.767, 17.614], [15.087, 8.42, 19.324], [19.141, 9.982, 19.343], [11.887, 11.306, 19.325], [14.132, 4.298, 19.344], [15.942, 12.535, 19.338], [7.031, 5.692, 19.25], [10.987, 7.09, 19.325], [5.417, 3.843, 21.554], [9.434, 5.234, 21.554], [13.45, 6.626, 21.554], [10.237, 9.408, 21.554], [17.466, 8.017, 21.554], [14.253, 10.8, 21.554], [18.269, 12.191, 21.554], [15.859, 6.162, 23.064], [8.63, 7.553, 23.064], [12.646, 8.944, 23.064], [20.679, 11.727, 23.064], [16.663, 10.336, 23.064], [13.45, 13.118, 23.064], [11.843, 4.771, 23.064], [15.056, 8.481, 25.335], [19.072, 9.872, 25.335], [11.843, 11.263, 25.335], [14.253, 4.307, 25.335], [15.86, 12.654, 25.335], [7.024, 5.698, 25.335], [11.04, 7.09, 25.335], [5.417, 3.843, 26.846], [9.434, 5.234, 26.846], [13.45, 6.626, 26.846], [10.237, 9.408, 26.846], [17.466, 8.017, 26.846], [14.253, 10.8, 26.846], [18.269, 12.191, 26.846]]}, "structure_relaxed_by_DFT": {"cell_angstrom": [[11.245, 0.0, 0.0], [5.623, 9.739, 0.0], [0.0, 0.0, 32.346]], "elements": ["Pt", "Pt", "Pt", "Pt", "Pt", "Pt", "Pt", "Pt", "Pt", "Pt", "Pt", "Pt", "Pt", "Pt", "Pt", "Pt", "O", "O", "O", "O", "O", "O", "O", "O", "O", "O", "O", "O", "O", "O", "O", "O", "Co", "Co", "Co", "Co", "Co", "Co", "Co", "Co", "Co", "Co", "Co", "Co", "Co", "Co", "Co", "Co", "O", "O", "O", "O", "O", "O", "O", "O", "O", "O", "O", "O", "O", "O", "O", "O", "Pt", "Pt", "Pt", "Pt", "Pt", "Pt", "Pt", "Pt", "Pt", "Pt", "Pt", "Pt", "Pt", "Pt", "Pt", "Pt", "O", "O", "O", "O", "O", "O", "O", "O", "O", "O", "O", "O", "O", "O", "O", "O", "Co", "Co", "Co", "Co", "Co", "Co", "Co", "Co", "Co", "Co", "Co", "Co", "Co", "Co", "Co", "Co", "O", "O", "O", "O", "O", "O", "O", "O", "O", "O", "O", "O", "O", "O", "O", "O", "Sb", "Sb", "Sb", "Sb", "Sb", "Sb", "Sb", "Sb", "Sb", "Sb", "Sb", "Sb", "Sb", "Sb", "Sb", "Sb", "Sb", "Sb", "Sb", "Sb", "Sb", "Sb", "Sb", "Sb", "Sb", "Sb", "Sb", "Sb", "Sb", "Sb", "Sb", "Sb", "Sb", "Sb", "Sb", "Sb", "Sb", "Sb", "Sb", "Sb", "Sb", "Sb"], "positions_angstrom": [[7.005, 8.916, 15.558], [2.808, 1.642, 15.408], [4.24, 4.05, 15.557], [5.61, 6.485, 15.425], [9.803, 8.865, 15.499], [5.549, 1.602, 15.503], [7.042, 4.057, 15.425], [8.429, 6.511, 15.426], [12.649, 8.931, 15.432], [8.394, 1.69, 15.5], [9.837, 4.089, 15.558], [11.302, 6.446, 15.502], [15.476, 9.006, 15.503], [11.257, 1.621, 15.407], [12.638, 4.053, 15.408], [14.13, 6.498, 15.498], [7.03, 8.926, 13.312], [2.792, 1.616, 13.294], [4.217, 4.064, 13.311], [5.639, 6.502, 13.3], [9.849, 8.938, 13.315], [5.63, 1.62, 13.315], [7.012, 4.072, 13.3], [8.43, 6.476, 13.3], [12.65, 8.93, 13.339], [8.434, 1.612, 13.315], [9.834, 4.059, 13.311], [11.244, 6.505, 13.315], [15.452, 8.924, 13.315], [11.245, 1.646, 13.294], [12.667, 4.049, 13.294], [14.042, 6.5, 13.315], [5.621, 9.738, 12.359], [1.404, 2.437, 12.334], [2.818, 4.874, 12.35], [4.21, 7.308, 12.359], [8.431, 9.733, 12.35], [4.218, 2.438, 12.359], [5.617, 4.876, 12.346], [7.033, 7.308, 12.346], [11.245, 9.744, 12.358], [7.028, 2.431, 12.358], [8.431, 4.866, 12.346], [9.842, 7.31, 12.358], [14.057, 9.739, 12.359], [9.832, 2.442, 12.35], [11.242, 4.873, 12.358], [12.647, 7.306, 12.358], [5.62, 8.12, 11.382], [1.4, 0.806, 11.375], [2.819, 3.248, 11.375], [4.214, 5.69, 11.377], [8.439, 8.116, 11.377], [4.221, 0.812, 11.381], [5.62, 3.246, 11.382], [7.027, 5.683, 11.373], [11.242, 8.121, 11.382], [7.031, 0.813, 11.382], [8.427, 3.244, 11.377], [9.841, 5.683, 11.382], [14.053, 8.115, 11.382], [9.835, 0.81, 11.381], [11.24, 3.256, 11.375], [12.648, 5.688, 11.381], [5.623, 8.116, 9.377], [1.406, 0.812, 9.377], [2.811, 3.246, 9.377], [4.217, 5.681, 9.377], [8.434, 8.116, 9.377], [4.217, 0.812, 9.377], [5.623, 3.246, 9.377], [7.028, 5.681, 9.377], [11.245, 8.116, 9.377], [7.028, 0.812, 9.377], [8.434, 3.246, 9.377], [9.84, 5.681, 9.377], [14.057, 8.116, 9.377], [9.84, 0.812, 9.377], [11.245, 3.246, 9.377], [12.651, 5.681, 9.377], [5.626, 8.112, 7.394], [1.409, 0.808, 7.394], [2.815, 3.243, 7.394], [4.22, 5.678, 7.394], [8.437, 8.112, 7.394], [4.22, 0.808, 7.394], [5.626, 3.243, 7.394], [7.032, 5.678, 7.394], [11.249, 8.112, 7.394], [7.032, 0.808, 7.394], [8.437, 3.243, 7.394], [9.843, 5.678, 7.394], [14.06, 8.112, 7.394], [9.843, 0.808, 7.394], [11.249, 3.243, 7.394], [12.654, 5.678, 7.394], [7.032, 8.923, 6.388], [2.816, 1.619, 6.388], [4.221, 4.054, 6.388], [5.627, 6.489, 6.388], [9.844, 8.923, 6.388], [5.627, 1.619, 6.388], [7.032, 4.054, 6.388], [8.438, 6.489, 6.388], [12.655, 8.923, 6.388], [8.438, 1.619, 6.388], [9.844, 4.054, 6.388], [11.25, 6.489, 6.388], [15.467, 8.923, 6.388], [11.25, 1.619, 6.388], [12.655, 4.054, 6.388], [14.061, 6.489, 6.388], [5.627, 9.735, 5.5], [1.41, 2.431, 5.5], [2.816, 4.865, 5.5], [4.221, 7.3, 5.5], [8.438, 9.735, 5.5], [4.221, 2.431, 5.5], [5.627, 4.865, 5.5], [7.032, 7.3, 5.5], [11.25, 9.735, 5.5], [7.032, 2.431, 5.5], [8.438, 4.865, 5.5], [9.844, 7.3, 5.5], [14.061, 9.735, 5.5], [9.844, 2.431, 5.5], [11.25, 4.865, 5.5], [12.655, 7.3, 5.5], [15.624, 6.004, 17.599], [8.623, 7.823, 17.599], [12.648, 8.936, 17.92], [20.808, 11.979, 17.584], [16.831, 10.084, 17.584], [13.7, 12.975, 17.599], [11.556, 4.739, 17.584], [15.099, 8.394, 19.284], [19.148, 10.008, 19.389], [11.892, 11.328, 19.286], [14.093, 4.288, 19.387], [15.951, 12.51, 19.389], [7.027, 5.688, 19.236], [10.956, 7.084, 19.286], [5.42, 3.837, 21.511], [9.437, 5.228, 21.511], [13.453, 6.619, 21.511], [10.24, 9.402, 21.511], [17.469, 8.01, 21.511], [14.256, 10.793, 21.511], [18.272, 12.184, 21.511], [15.862, 6.155, 23.021], [8.633, 7.547, 23.021], [12.65, 8.938, 23.021], [20.682, 11.72, 23.021], [16.666, 10.329, 23.021], [13.453, 13.112, 23.021], [11.846, 4.764, 23.021], [15.059, 8.474, 25.292], [19.076, 9.865, 25.292], [11.846, 11.257, 25.292], [14.256, 4.3, 25.292], [15.863, 12.648, 25.292], [7.027, 5.692, 25.292], [11.043, 7.083, 25.292], [5.42, 3.837, 26.802], [9.437, 5.228, 26.802], [13.453, 6.619, 26.802], [10.24, 9.402, 26.802], [17.469, 8.01, 26.802], [14.256, 10.793, 26.802], [18.272, 12.184, 26.802]]}, "work_of_adhesion_is_capped": "The calculated work to part is larger than the metal's own work of cohesion, so the work of adhesion is the latter. The work to part is the interface's, and a margin of under about 0.1 J/m² doesn't settle which would break first.", "notes_on_the_results": {"known_limit": "There is no Hubbard U, and no spin unless the metal is a magnet, so the oxide's metal ions at the cut face may be poorly described. ", "warnings": ["By PET-MAD's energies of known phases, these two would react, by 0.24 eV an atom. This is their contact before any new phase has grown."]}, "run_times": ["search of a film's placings with PET-MAD (170 atoms): 98 s on 16 vCPUs (Intel Xeon).", "r²SCAN+rVV10 relaxation of a slab, 5 runs (42 to 170 atoms): 36 to 1,650 s each on 16 vCPUs (AMD EPYC, Intel Xeon)."]}